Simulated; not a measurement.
{"formula": "Zn3GaAl", "space_group": "P6_3mc", "property": "plasma frequency and Fermi velocity", "method": {"name": "r²SCAN", "program": "The DFT code and BoltzTraP2 26.3.1", "known_error": "In our tests on 28 metals, its plasma frequencies missed the measured ones by 13% in the median and were mostly too high, most of all in the magnets Fe and FeSn, at 1.7 and 2.6 times the measured."}, "notes": ["BoltzTraP2 interpolated the bands from 13068 irreducible k-points. The sums over the Fermi surface are at 300 K, without spin–orbit coupling. The plasma frequency is Drude's, unscreened. All electrons are taken to have one mean free path λ, which isn't calculated. Correlations that make electrons heavier are left out."], "caution": "Some of these results are doubtful; see the notes after them.", "structure": {"cell": {"a": 2.822, "c": 22.203}, "sites": [["Zn", "2a", 0, 0, 0], ["Zn", "2b", "1/3", "2/3", 0.0961], ["Zn", "2b", "1/3", "2/3", 0.8007], ["Ga", "2a", 0, 0, 0.1981], ["Al", "2b", "1/3", "2/3", 0.4]], "relaxed_in": "r²SCAN", "starting_structure": "a calculated one from the Alexandria database"}, "values": {"plasma_frequency_eV": 9.03, "rms_fermi_velocity_1e5_m_per_s": 13.0, "resistivity_times_mean_free_path_1e-16_ohm_m2": 8.28, "lowest_plasma_frequency_eV": 8.72, "highest_plasma_frequency_eV": 9.61, "resistivity_times_mean_free_path_along_best_axis_1e-16_ohm_m2": 8.13, "resistivity_times_mean_free_path_along_worst_axis_1e-16_ohm_m2": 8.36}, "ground_state": {"method": "r²SCAN", "program": "dft", "energy_above_hull_meV_per_atom": 61, "magnetic_order": "none"}, "notes_on_the_results": {"notes": ["The plasma frequency is 8.72 eV in the ab plane and 9.61 along c, with a root mean square of 9.03. On their own k-mesh, these sums have 0.28 states per eV and atom at the Fermi level.", "The resistivity times λ is 8.36 × 10⁻¹⁶ Ω m² in the ab plane and 8.13 along c, with a harmonic mean of 8.28.", "These figures aren't quite converged: between the two densest k-meshes that were used, the lowest, the middle and the highest plasma frequency differ by 0.03, 0.03 and 0.57 eV, and their root mean square by 2%."]}, "run_times": {"this_property": ["r²SCAN single point with band energies, 2 runs (10 atoms, 392 k-points): 17 s (bands at 60 k-points) and 22 s (bands at 112 k-points) on 4 vCPUs (AMD EPYC).", "r²SCAN single point with band energies, 30 runs (10 atoms, 392 k-points): from 17 s (bands at 306 k-points) to 35 s (bands at 934 k-points) on 16 vCPUs, summing to 12 min.", "BoltzTraP2, band interpolation and Boltzmann transport, 5 runs (10 atoms): from 10 s (9 bands, 112 irreducible k-points) to 44 s (9 bands, 1,870 irreducible k-points) on 4 vCPUs (AMD EPYC), summing to 1.7 min.", "BoltzTraP2, band interpolation and Boltzmann transport, 2 runs (10 atoms, 9 bands): 2.5 min (5,152 irreducible k-points) and 27 min (13,068 irreducible k-points) on 32 vCPUs (AMD EPYC).", "Together these used 19 vCPU-hours."]}}